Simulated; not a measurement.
{"formula": "W5Si3", "space_group": "I4/mcm", "property": "dilute substitutional solute", "of": {"solute": "Al"}, "method": {"name": "r²SCAN supercell, relaxed in a fixed cell and corrected for its strain", "program": "dft", "known_error": "In pure non-magnetic metals, plain r²SCAN missed 22 measured heats of solution by 0.13 eV on average and up to 0.5, 32 changes of volume by 0.6 Å³ and up to 3.8, with transition metals' the worst, and 18 bindings with a vacancy by 0.07 eV and up to 0.2, and all three heats at saturation were 0.3 to 0.7 eV too high; no compound was checked."}, "notes": ["One atom of Al took the place of one of Si or W in a supercell of 48 atoms that repeats every 9.6 Å, and the atoms were relaxed in the fixed cell. Each of four unlike sites was calculated.", "No site between the atoms was calculated. Each relaxation kept its starting symmetry, so a lower form with less would have been missed. Zero-point motion and the entropy of vibrations are left out.", "An element's sites are numbered in the order in which the structure lists them.", "The values leave out spin–orbit coupling."], "structure": {"cell": {"a": 9.618, "c": 4.941}, "sites": [["W", "4b", 0, 0.5, 0.25], ["W", "16k", 0.0755, 0.2236, 0], ["Si", "4a", 0, 0, 0.25], ["Si", "8h", 0.1678, 0.6678, 0]], "relaxed_in": "r²SCAN", "starting_structure": "a calculated one from the Materials Project"}, "values": {"replaces": "Si", "site": ["Si", "8h", 0.1678, 0.6678, 0], "heat_of_solution_from_its_element_eV": -0.21, "chemical_potential_of_the_replaced_atom_for_that_heat_from_its_element_eV": -0.47, "heat_of_solution_at_saturation_eV": 0.11, "change_of_volume_Å3_per_solute_atom": 2.2}, "ground_state": {"method": "r²SCAN", "program": "dft", "energy_above_hull_meV_per_atom": 20, "magnetic_order": "none"}, "notes_on_the_results": {"notes": ["Its heat of solution on Si2 is −0.21 eV, counted from fcc Al (space group Fm-3m), so dissolving it gives off heat. That is for the growth of the host that favours the solute most, with a chemical potential, counted from the element at 0 K, of −0.47 eV for Si, in equilibrium with solid W₂Si from OQMD. It would be −0.15 eV on Si1, 0.08 eV on W1 and 0.38 eV on W2, in the growth that favours each. At saturation the heat on Si2 is 0.11 eV, with chemical potentials, counted from the elements at 0 K, of −0.32 eV for Al and −0.47 eV for Si, in equilibrium with solid W₃Si₄ from Alexandria and solid W₃Al (structure by analogy). That heat depends on how stable solid W₃Si₄ and solid W₃Al really are, for which only a predicted structure was used. The higher that is, the less dissolves. The host lies 20 meV per atom above its competing phases, which set the chemical potentials. Its own atoms' are on average that much higher, and one element's may be several times that, which would shift the heats.", "Relaxing moves the nearest atoms: 10 W by 0.03 Å outwards on average. By the cell's stress and the host's bulk modulus, each atom of Al would swell the crystal by 2.2 Å³, or 16% of a mean atom's volume. No moment was put on the solute."]}, "run_times": {"this_property": ["Choice of a supercell: 3 s on 16 vCPUs (AMD EPYC).", "r²SCAN single point, 11 runs: from 29 s (48 atoms, 3×3×3 k-mesh, spin-polarised) to 3.3 min (48 atoms, 200 k-points) on 16 vCPUs (AMD EPYC), summing to 13 min.", "r²SCAN relaxation in a fixed cell, 8 runs (48 atoms, 3×3×3 k-mesh): from 23 s (4 steps) to 41 s (5 steps) on 16 vCPUs (AMD EPYC), summing to 4.2 min.", "Together these used 4.5 vCPU-hours.", "Its runs, timed or not, include those on the perfect crystal, but not any shared ones behind its elements' energies and its competing phases."]}}